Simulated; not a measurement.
{"material": "amorphous SiO₂/largely crystalline HfO₂ with an oxide layer of 75% Lu and 25% Gd", "family": "dipole layers between amorphous silica and largely crystalline hafnia", "design": {"dopant": "Lu", "codopant": "Gd", "share": 25}, "added_cations_1e14_per_cm2": {"Gd": 1.81, "Lu": 5.44}, "method": "Learned potentials made this structure. NEP89 quenched the two films, and PET-MAD relaxed them, and then, with every mass set to 25 u, melted the middle of the stack at 5000 K, held it at 3200 K for 4.5 ps, cooled it to 1400 K in 9 ps and then to 100 K, and relaxed it. r²SCAN in VASP at 420 eV (PAW, Γ point, dipole correction) then relaxed it for up to 12 steps, towards 0.12 eV/Å. Atoms tagged 0 stayed where the potentials put them, and those tagged 2 moved as one body. A threshold shift is the vacuum step of a blank, which is the same stack with a layer of HfO₂, less this stack's. The learned potential is poor for open 4f shells, so it melted Y in place of Gd, and only the DFT relaxation tells the two apart. There Gd is trivalent, with its 4f electrons held in the core, so their levels are left out of the gap. Our DFT code has no PAW file of Eu, Gd or Yb with 4f in the core, so VASP calculated these cells. The undoped ones are our DFT code's.", "check_against_measurements": "This method missed its check: for six elements, differences between mean shifts were 0.32 V off, where 0.25 was allowed and predicting no change gives 0.44. That supports a large change's direction, and not its size. The other quantities are unchecked. Measured with Gd alone, in other stacks: about −0.35 V from a cap of unknown dose, though +0.11 V without the gate's silicon overlayer (Caraveo-Frescas et al., Applied Physics Letters, 2012). No measured shift was compared for Lu.", "limits": "There is no silicon channel, gate metal or fixed charge, and the layer was put at the interface by hand. The potentials have no explicit long-range electrostatics. PET-MAD's energies favour large dipoles more than r²SCAN's do, so it probably exaggerates differences between layers. The slab's free faces can set its gap. The melt's height is fixed by an assumed volume for each oxide, which the added thickness mostly repeats.", "note": "This is one small glass. Its step scatters from glass to glass by 0.6 to 1.2 V, depending on the layer, so only the mean of many is a prediction. A state's shares are of its weight inside VASP's PAW spheres, and another division would give other shares.", "zero_of_the_shifts": "The blank only adds HfO₂ to HfO₂, which should shift nothing, yet its vacuum step lies 0.26 ± 0.05 V from that of the stack with no layer, for an unknown cause. So the zero of these shifts is unsure by about that much, and those from the blank were mostly more negative than the measured ones.", "threshold_shift_of_all_cells_V": {"mean": -0.373, "standard_error": 0.072, "cells": 128, "mean_from_the_stack_with_no_layer": -0.108}, "r2SCAN": {"vacuum_step_hafnia_less_silica_eV": -0.691, "slab_gap_eV": 4.183, "highest_filled_state_shares": {"Si": 0.0, "O": 0.89, "Hf": 0.05, "Lu": 0.05, "Gd": 0.01}, "lowest_empty_state_shares": {"Si": 0.0, "O": 0.15, "Hf": 0.84, "Lu": 0.0, "Gd": 0.01}, "threshold_shift_V": -0.682, "largest_force_left_eV_per_angstrom": 0.86, "dopants": {"Gd": {"effective_coordination_number": 4.28, "oxygen_bond_angstrom": 2.241, "share_of_its_oxygens_on_Si": 0.25, "share_of_its_oxygens_on_Hf": 0.75}, "Lu": {"effective_coordination_number": 5.21, "oxygen_bond_angstrom": 2.18, "share_of_its_oxygens_on_Si": 0.44, "share_of_its_oxygens_on_Hf": 0.52}}, "Si_O_Si_bridges": 41, "oxygens_on_one_Si": 14, "O_O_bonds": 0}, "structure_from_the_learned_potentials": {"cell_angstrom": [10.5, 10.5, 29.0], "elements": "Si Si Si O Si O Si O O O O Si Si Si Si O O Si O Si Si O O Si O Si O O Si O O Si O Si O Si Si O Si Si Si O O O O O O O O Si O O O O Si O O O O O O O O O O O O O O O O O O Hf Hf O O O O O O O O O Hf O O O O O O O O Hf O O O Hf O Hf O O Hf O Hf Hf Hf O O O Hf O O Hf Hf O O Hf O O Hf Hf O O O Hf Hf O O Hf Hf O Hf O O O O Hf Hf O O Hf O O Lu Lu Lu O O Lu O O O Gd O Lu Lu Gd O O O O O O", "tags": "10111100011101110101110110100110100001000111000001010100100100000101011121111211211122212221211122121122112222222211222211212111121121211212122111111111111111111111", "positions_angstrom": [[2.893, 7.033, 11.497], [4.583, 10.281, 6.31], [5.603, 6.044, 11.236], [0.072, 9.406, 13.291], [8.529, 6.066, 12.087], [8.402, 3.805, 10.25], [7.96, 3.932, 8.696], [3.571, 0.845, 5.552], [2.392, 4.998, 7.815], [2.602, 8.652, 11.39], [5.959, 6.858, 9.887], [6.378, 9.952, 15.456], [2.43, 1.911, 6.069], [3.333, 10.098, 11.25], [4.471, 3.178, 10.569], [2.978, 0.512, 9.929], [4.439, 0.126, 7.913], [3.127, 2.243, 12.371], [9.932, 1.533, 7.569], [8.883, 2.48, 11.053], [9.452, 8.856, 12.23], [4.423, 6.738, 12.074], [4.771, 2.489, 9.091], [0.523, 9.593, 14.904], [4.823, 2.272, 11.97], [3.667, 1.329, 8.715], [3.069, 6.455, 9.958], [2.744, 3.464, 5.641], [8.448, 7.494, 6.867], [10.175, 0.452, 15.252], [4.905, 9.894, 11.329], [3.612, 7.319, 6.598], [1.821, 6.249, 12.39], [7.721, 10.218, 6.129], [0.664, 5.128, 5.949], [2.115, 6.365, 8.646], [6.062, 6.389, 8.336], [7.699, 2.168, 12.136], [2.249, 4.91, 6.19], [8.604, 1.15, 8.422], [9.87, 1.815, 5.965], [2.874, 3.128, 10.969], [6.897, 5.785, 12.224], [8.824, 6.369, 10.501], [9.361, 3.34, 5.628], [0.924, 1.578, 5.5], [7.606, 2.42, 8.238], [9.434, 7.773, 8.145], [8.337, 8.736, 5.827], [9.85, 7.321, 9.655], [4.711, 6.505, 7.476], [2.763, 0.669, 12.414], [7.852, 10.403, 7.742], [8.362, 10.045, 12.27], [9.651, 4.77, 6.371], [9.295, 4.494, 7.944], [0.667, 6.456, 9.353], [6.132, 10.405, 5.784], [3.072, 6.178, 5.541], [9.324, 4.988, 12.948], [4.128, 8.732, 6.011], [7.008, 7.414, 7.561], [8.808, 6.131, 6.037], [6.715, 4.896, 8.326], [2.352, 7.602, 7.607], [10.024, 8.571, 10.717], [8.712, 0.802, 5.386], [2.126, 9.654, 14.894], [2.51, 1.845, 7.697], [8.934, 1.172, 10.005], [5.217, 4.556, 10.714], [10.248, 2.496, 11.922], [8.681, 1.674, 23.541], [3.192, 6.802, 19.449], [8.583, 10.454, 19.513], [4.645, 6.766, 17.922], [4.496, 10.396, 18.066], [8.65, 3.425, 21.587], [2.097, 1.581, 19.564], [2.042, 3.445, 17.828], [0.996, 8.66, 23.614], [4.574, 8.6, 19.879], [9.836, 3.07, 17.774], [1.288, 4.804, 15.52], [4.805, 5.162, 22.071], [8.684, 8.666, 23.55], [8.648, 10.414, 21.595], [1.924, 1.592, 16.2], [5.925, 3.416, 21.774], [3.435, 1.667, 23.553], [8.654, 6.924, 21.585], [4.65, 1.758, 19.856], [0.68, 6.919, 21.785], [3.304, 3.562, 19.504], [2.002, 8.627, 19.748], [7.356, 4.966, 18.926], [3.436, 8.658, 23.541], [7.394, 6.916, 23.167], [1.858, 7.034, 17.804], [10.061, 5.17, 22.072], [7.274, 8.87, 19.297], [6.111, 0.474, 14.244], [7.389, 3.42, 23.167], [3.402, 6.896, 21.593], [8.364, 6.819, 19.309], [3.142, 10.314, 19.575], [10.061, 8.665, 22.084], [3.395, 10.419, 21.596], [3.396, 3.407, 21.587], [3.434, 5.153, 23.547], [10.061, 1.668, 22.079], [0.994, 1.668, 23.609], [0.991, 5.168, 23.605], [7.392, 10.418, 23.175], [5.634, 8.523, 18.075], [1.933, 10.142, 17.761], [0.673, 3.418, 21.788], [2.146, 10.414, 23.184], [6.245, 8.663, 23.599], [0.674, 10.415, 21.801], [8.66, 3.418, 19.456], [6.062, 5.145, 17.161], [6.24, 5.167, 23.596], [5.023, 4.56, 15.475], [8.681, 5.174, 23.538], [0.944, 1.648, 17.947], [5.612, 1.814, 17.901], [9.831, 0.094, 17.937], [7.457, 1.644, 18.999], [2.144, 6.91, 23.178], [0.605, 8.536, 18.163], [2.002, 5.18, 19.579], [4.804, 1.667, 22.077], [9.793, 8.626, 19.83], [6.242, 1.673, 23.6], [9.81, 1.683, 20.023], [9.694, 6.888, 17.822], [4.812, 8.662, 22.074], [3.291, 0.048, 16.22], [5.92, 10.417, 21.79], [8.55, 2.478, 14.699], [2.145, 3.414, 23.176], [5.926, 6.912, 21.776], [4.486, 5.187, 20.045], [9.454, 1.164, 13.384], [8.573, 1.624, 16.566], [0.944, 4.68, 13.444], [7.537, 8.92, 15.089], [2.592, 3.093, 13.613], [0.765, 5.174, 17.712], [8.837, 7.489, 12.87], [6.876, 0.252, 16.835], [4.657, 3.657, 17.951], [6.905, 3.817, 14.423], [5.035, 9.163, 15.998], [3.13, 3.457, 15.866], [6.395, 0.45, 12.232], [8.585, 7.271, 15.791], [9.712, 5.164, 19.875], [0.046, 8.445, 15.95], [7.542, 5.39, 15.655], [6.91, 3.079, 16.832], [7.1, 7.132, 17.527], [4.482, 1.658, 16.145]]}, "structure_after_r2SCAN": {"cell_angstrom": [10.5, 10.5, 29.0], "elements": "Si Si Si O Si O Si O O O O Si Si Si Si O O Si O Si Si O O Si O Si O O Si O O Si O Si O Si Si O Si Si Si O O O O O O O O Si O O O O Si O O O O O O O O O O O O O O O O O O Hf Hf O O O O O O O O O Hf O O O O O O O O Hf O O O Hf O Hf O O Hf O Hf Hf Hf O O O Hf O O Hf Hf O O Hf O O Hf Hf O O O Hf Hf O O Hf Hf O Hf O O O O Hf Hf O O Hf O O Lu Lu Lu O O Lu O O O Gd O Lu Lu Gd O O O O O O", "tags": "10111100011101110101110110100110100001000111000001010100100100000101011121111211211122212221211122121122112222222211222211212111121121211212122111111111111111111111", "positions_angstrom": [[2.889, 7.015, 11.483], [4.583, 10.281, 6.31], [5.626, 6.062, 11.238], [0.17, 9.332, 13.195], [8.558, 6.022, 12.028], [8.406, 3.811, 10.244], [7.96, 3.932, 8.696], [3.571, 0.845, 5.552], [2.392, 4.998, 7.815], [2.577, 8.626, 11.35], [5.963, 6.87, 9.879], [6.572, 9.87, 15.248], [2.43, 1.911, 6.069], [3.3, 10.071, 11.209], [4.508, 3.196, 10.55], [2.95, 0.492, 9.891], [4.439, 0.126, 7.913], [3.136, 2.213, 12.308], [9.932, 1.533, 7.569], [8.935, 2.497, 11.028], [9.529, 8.798, 12.167], [4.42, 6.737, 12.049], [4.771, 2.489, 9.091], [0.703, 9.56, 14.776], [4.836, 2.229, 11.916], [3.667, 1.329, 8.715], [3.079, 6.446, 9.939], [2.744, 3.464, 5.641], [8.448, 7.494, 6.867], [10.432, 0.475, 15.089], [4.871, 9.894, 11.325], [3.612, 7.319, 6.598], [1.809, 6.19, 12.326], [7.721, 10.218, 6.129], [0.664, 5.128, 5.949], [2.115, 6.365, 8.646], [6.062, 6.389, 8.336], [7.751, 2.147, 12.091], [2.249, 4.91, 6.19], [8.604, 1.15, 8.422], [9.87, 1.815, 5.965], [2.911, 3.149, 10.927], [6.93, 5.805, 12.198], [8.809, 6.343, 10.439], [9.361, 3.34, 5.628], [0.924, 1.578, 5.5], [7.606, 2.42, 8.238], [9.434, 7.773, 8.145], [8.337, 8.736, 5.827], [9.86, 7.281, 9.622], [4.711, 6.505, 7.476], [2.713, 0.661, 12.341], [7.852, 10.403, 7.742], [8.45, 9.989, 12.156], [9.651, 4.77, 6.371], [9.295, 4.494, 7.944], [0.656, 6.397, 9.312], [6.132, 10.405, 5.784], [3.072, 6.178, 5.541], [9.365, 4.911, 12.833], [4.128, 8.732, 6.011], [7.008, 7.414, 7.561], [8.808, 6.131, 6.037], [6.715, 4.896, 8.326], [2.352, 7.602, 7.607], [10.087, 8.519, 10.659], [8.712, 0.802, 5.386], [2.308, 9.522, 14.732], [2.51, 1.845, 7.697], [8.954, 1.178, 9.993], [5.28, 4.553, 10.716], [10.326, 2.5, 11.853], [8.848, 1.575, 23.286], [3.334, 6.686, 19.216], [8.717, 10.354, 19.292], [4.782, 6.678, 17.689], [4.665, 10.292, 17.834], [8.818, 3.326, 21.331], [2.266, 1.452, 19.338], [2.148, 3.338, 17.653], [1.164, 8.561, 23.359], [4.733, 8.499, 19.635], [9.977, 2.969, 17.584], [1.309, 4.702, 15.401], [4.973, 5.064, 21.816], [8.852, 8.568, 23.295], [8.816, 10.315, 21.339], [2.141, 1.475, 16.045], [6.093, 3.317, 21.519], [3.603, 1.568, 23.298], [8.821, 6.826, 21.33], [4.816, 1.653, 19.62], [0.848, 6.82, 21.53], [3.454, 3.465, 19.284], [2.162, 8.522, 19.533], [7.518, 4.871, 18.705], [3.604, 8.559, 23.286], [7.562, 6.817, 22.912], [1.969, 6.914, 17.615], [10.228, 5.072, 21.817], [7.424, 8.784, 19.047], [6.246, 0.349, 14.007], [7.557, 3.321, 22.912], [3.569, 6.797, 21.338], [8.509, 6.71, 19.067], [3.316, 10.205, 19.337], [10.228, 8.567, 21.829], [3.563, 10.32, 21.341], [3.564, 3.308, 21.332], [3.602, 5.055, 23.292], [10.229, 1.569, 21.824], [1.162, 1.57, 23.354], [1.159, 5.07, 23.35], [7.56, 10.319, 22.92], [5.794, 8.413, 17.842], [2.096, 10.023, 17.556], [0.841, 3.319, 21.533], [2.313, 10.315, 22.929], [6.413, 8.565, 23.343], [0.842, 10.317, 21.546], [8.789, 3.316, 19.236], [6.182, 5.045, 16.95], [6.408, 5.068, 23.341], [5.095, 4.422, 15.299], [8.849, 5.076, 23.282], [1.097, 1.533, 17.752], [5.762, 1.724, 17.684], [9.99, 0.018, 17.727], [7.614, 1.552, 18.775], [2.312, 6.811, 22.922], [0.758, 8.444, 17.961], [2.183, 5.094, 19.373], [4.972, 1.569, 21.822], [9.939, 8.54, 19.602], [6.41, 1.574, 23.345], [9.964, 1.582, 19.786], [9.835, 6.788, 17.597], [4.98, 8.563, 21.819], [3.477, -0.053, 16.035], [6.088, 10.318, 21.535], [8.699, 2.361, 14.541], [2.312, 3.315, 22.92], [6.094, 6.814, 21.521], [4.651, 5.08, 19.798], [9.586, 1.074, 13.266], [8.736, 1.55, 16.407], [0.981, 4.581, 13.372], [7.798, 8.915, 14.887], [2.652, 3.076, 13.554], [0.877, 5.057, 17.599], [8.937, 7.422, 12.811], [7.036, 0.212, 16.604], [4.77, 3.539, 17.718], [6.991, 3.647, 14.222], [5.247, 9.054, 15.782], [3.235, 3.353, 15.743], [6.513, 0.384, 12.024], [8.719, 7.119, 15.506], [9.88, 5.05, 19.617], [0.164, 8.456, 15.837], [7.535, 5.314, 15.415], [7.06, 2.992, 16.654], [7.251, 7.018, 17.325], [4.648, 1.566, 15.92]]}, "run_times": ["melt and quench of 2 cells with the learned potential PET-MAD, 64 runs (164 atoms): 4,223 to 5,994 s each on 4 vCPUs (AMD EPYC).", "r²SCAN relaxation in VASP, 128 runs (164 atoms): 2,207 to 19,687 s each on 16 vCPUs (AMD EPYC, Intel Xeon).", "HSE06 single point in VASP, 4 runs (164 atoms): 1,446 to 2,193 s each on 16 vCPUs (AMD EPYC)."]}